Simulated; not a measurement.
{"formula": "Ta2NbW", "space_group": "P4/mmm", "property": "Bader charges", "method": {"name": "r²SCAN, with Bader's analysis of the density", "program": "our DFT code", "known_error": "In our tests on over 100 crystals, our DFT code's and VASP's mean charges of an element differed by 0.01 e in the median, and by about 0.3 e at most, in perchlorates, where our DFT code's match a calculation with all the electrons."}, "notes": ["A Bader charge is not an oxidation state: in a salt it's usually smaller, and in an alloy it also counts how the atoms share the space.", "Our own script averages the atoms' charges, and gives any maximum of the density on a bond between two like atoms of a non-metal or metalloid to those atoms.", "Electrons between the atoms, as in an electride, count as an atom's unless the density has a maximum there.", "The values leave out spin–orbit coupling."], "caution": "The crystal's structure or ground state is in some doubt; see the notes after the results.", "structure": {"cell": {"a": 4.616, "c": 3.259}, "sites": [["Ta", "2e", 0, 0.5, 0.5], ["Nb", "1a", 0, 0, 0], ["W", "1c", 0.5, 0.5, 0]], "relaxed_in": "r²SCAN", "starting_structure": "a calculated one from the Alexandria database"}, "values": {"mean_charges_e": {"Ta": 0.34, "Nb": 0.24, "W": -0.92}, "mean_basin_volumes_Å3": {"Ta": 16.5, "Nb": 16.1, "W": 20.4}}, "ground_state": {"method": "r²SCAN", "program": "our DFT code", "energy_above_hull_meV_per_atom": 20, "magnetic_order": "none"}, "notes_on_the_results": {"notes": ["The remaining notes are on the crystal's structure and ground state.", "Another structure of this formula, one from Alexandria in space group Fm-3m, lies 10 meV per atom below the crystal."]}, "run_times": {"this_property": ["Our DFT code, r²SCAN single point with Bader charges (4 atoms, 2,800 k-points): 40 s on 4 vCPUs (Intel Xeon)."]}}